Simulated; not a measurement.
{"formula": "Cs3SmSb2O6", "space_group": "P-3m1", "property": "relaxed structure and formation energy", "method": {"name": "r²SCAN", "program": "our DFT code", "known_error": "On compounds of trivalent lanthanides with 4f in the core in our tests, it missed measured volumes by 1.5% and five formation enthalpies by 0.1 eV per atom on average. Its competing phases and elements may have used any of our builds. Put on one zero, their energies agreed within 0.13 meV per atom in nine of ten, but about one magnetic run in fifty ended in another state."}, "notes": ["A learned potential took the relaxation's first steps, and DFT finished it. No distortion of lower symmetry was looked for, except any that an order of spins or orbitals brings, so the crystal may be unstable against one.", "The values with spin–orbit coupling rest on a further run, with no atom moved. All the others leave it out.", "The hull is built from a list of measured and predicted phases of these elements, in the same method. Most of those were relaxed by a learned potential and then loosely by DFT, which in a few left the potential's cell as it was.", "A label such as Cs1 counts that element's sites, in the structure's order.", "The formation energy is relative to bcc Cs, rhombohedral Sm, rhombohedral Sb and O₂ molecules.", "Our list of phases has no other structure of this formula, so none was compared.", "Sm is calculated as trivalent, with its 4f electrons held in the core, so their moment and levels are left out. Its PAW file is pslibrary's, regenerated with an added f projector that was set by agreement with VASP.", "Holding 4f in the core leaves false steps in formation energy from one lanthanide to the next. In our tests against measurement, and relative to La₂O₃, the sesquioxides in plain r²SCAN are bound too weakly by 0.4 eV for each Pr, 0.25 for Nd and 0.1 for Sm, and too strongly by up to 0.1 for Tb to Er and 0.2 for Tm. Gd's and Lu's, with 4f in the valence, are 0.15 and 0.2 too weak on that scale. The steps are smaller in alloys. The energy above the hull mostly cancels these steps. A frozen 4f shell overstates the lanthanides' contraction. In our r²SCAN tests against measured cells, insulators' volumes were typically 2% too large with Pr or Nd and 1 to 2% too small with Dy to Tm, against 0.5% too large with Y, La or Lu. Sm's empty 4f level may really lie below the conduction band, and narrow the gap.", "The gap in r²SCAN is usually too narrow, unless a real 4f level lies inside it.", "Its values with spin–orbit coupling are our DFT code's without it, plus the changes that VASP finds in r²SCAN, since our DFT code can't add it with our PAW files that hold 4f electrons in the core."], "structure": {"cell": {"a": 6.317, "c": 7.914}, "sites": [["Cs", "1a", 0, 0, 0], ["Cs", "2d", "1/3", "2/3", 0.328], ["Sm", "1b", 0, 0, 0.5], ["Sb", "2d", "1/3", "2/3", 0.7842], ["O", "6i", 0.1757, 0.8243, 0.671]], "relaxed_in": "r²SCAN", "before_relaxation": {"source": "a calculated one from the Alexandria database", "space_group": "P-3m1", "cell": {"a": 6.394, "c": 8.013}, "sites": [["Cs", "1a", 0, 0, 0], ["Cs", "2d", "1/3", "2/3", 0.3281], ["Sm", "1b", 0, 0, 0.5], ["Sb", "2d", "1/3", "2/3", 0.782], ["O", "6i", 0.1747, 0.8253, 0.6706]]}}, "values": {"formation_energy_eV_per_atom": -2.118, "energy_above_hull_meV_per_atom": 0, "band_gap_eV": 3.24, "gap_is_direct": false, "least_direct_gap_eV": 3.26, "density_g_per_cm3": 5.39, "volume_Å3_per_atom": 22.79, "magnetic_order_without_4f_moments": "none", "formation_energy_with_spin_orbit_eV_per_atom": -2.112, "band_gap_with_spin_orbit_eV": 3.19, "least_direct_gap_with_spin_orbit_eV": 3.21, "dimensions_of_bonding": 3, "is_polar": false, "nearest_neighbours_Å": {"Sb–O": 1.94, "Sm–O": 2.35, "Cs–O": 3.16}, "neighbours": {"Cs1": "6 O at 3.24 Å", "Cs2": "9 O (6 at 3.16 and 3 at 3.22 Å)", "Sm": "6 O at 2.35 Å [SmO₆ octahedron]", "Sb": "3 O at 1.94 Å [SbO₃ trigonal pyramid]", "O": "1 Sb at 1.94 Å, 1 Sm at 2.35 Å and 4 Cs (2 at 3.16, 1 at 3.22 and 1 at 3.24 Å)"}, "shortest_distances_of_other_pairs_Å": {"Cs–Sb": 3.61, "Cs–Sm": 3.89}, "lowest_mixture_of_other_formulas": [{"formula": "Cs4Sb2O5", "space_group": "Pnma", "share_of_atoms": 0.655, "formation_energy_eV_per_atom": -1.652, "structure_is_by_analogy": true}, {"formula": "Sm3SbO7", "space_group": "Cmcm", "share_of_atoms": 0.306, "formation_energy_eV_per_atom": -3.175, "structure_is_from": "the Materials Project"}, {"formula": "CsSb2", "space_group": "C2/m", "share_of_atoms": 0.024, "formation_energy_eV_per_atom": -0.461, "structure_is_by_analogy": true}, {"formula": "CsSbO2", "space_group": "C2/c", "share_of_atoms": 0.016, "formation_energy_eV_per_atom": -1.635, "structure_is_from": "the Materials Project"}], "energy_above_that_mixture_meV_per_atom": -29}, "notes_on_the_results": {"notes": ["Through its 6 O, Sm shares corners with 6 Sb. Through its 3 O, Sb shares corners with 3 Sm. That count leaves out Cs.", "The relaxed crystal is itself among the listed phases, one from Alexandria.", "No moments survive from a start with parallel spins.", "The band gap is indirect, from Γ to A. The least direct gap lies at Γ.", "In VASP's r²SCAN, the gap with spin–orbit coupling is 3.19 eV, against 3.25 eV without it."]}, "run_times": {"relaxation_and_ground_state": ["The learned potential PET-OMat, first guess at the structure, which DFT may not use (12 atoms): 7 s on 4 vCPUs (AMD EPYC).", "Our DFT code, r²SCAN single point, 2 runs (12 atoms): 13 s (36 k-points, spin-polarised) and 22 s (144 k-points) on 4 vCPUs (Intel Xeon).", "Our DFT code, r²SCAN relaxation (12 atoms, 36 k-points, 5 steps): 22 s on 4 vCPUs (Intel Xeon).", "Our DFT code, r²SCAN single point with band energies, 2 runs (12 atoms, 36 k-points): 14 s (bands at 27 k-points) and 30 s (bands at 51 k-points) on 4 vCPUs (Intel Xeon)."]}}